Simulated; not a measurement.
{"formula": "NaLa(SO4)2·H2O", "space_group": "P3_121", "property": "orbital make-up of the electronic states", "method": {"name": "r²SCAN, with Löwdin's projections of the states", "program": "our DFT code", "known_error": "In our tests on 61 crystals, our DFT code and VASP agreed within 0.05 eV on a centre and 1 point on a share nine times in ten, but another choice of orbitals often changes a share by 10 to 60% of itself, and typically moves a centre by 0.1 eV, or by 0.3 for an early metal's d and 0.7 for a metal's p."}, "notes": ["Our DFT code projects the states on free atoms' orbitals, made orthogonal by Löwdin's method, and our own script averages over energy, so counts and shares are approximate.", "A shell's centre is the mean energy of the middle 80% of its filled states, over all its element's atoms, and its marks are the means around their 10% and 90% points. Its count includes its share of the bonds, so a formally empty shell has one too.", "What a shell has below the lowest energy that is counted, as in the 2s bands of N, O and F, is left out, so its count can be short.", "Energies are from the valence-band top, and states are counted down to −12 eV. A shell may have gaps between its marks, so its centre is a mean and needn't be a level. Weight in a distant band can pull a mark far out, and the centre too.", "The shares of the highest filled and the lowest empty state are means over any states that are degenerate with them. Those within 0.3 eV can differ, since a flatter band nearby can outweigh that state.", "The rest of the states lies in shells that aren't named, such as most elements' outer s, or in no orbital, as between the atoms. Most metals' empty p shells aren't projected on, so their neighbours' counts and shares take in part of that weight.", "The d shell of La is wide enough to take in part of the neighbours' states, so its weight in the filled states can be too high.", "The f shell of La is empty in the free atom, so its count is mixed in from other states, and its weight in the filled states depends much on the projection.", "r²SCAN puts the empty f levels of La too low, so their share of the lowest empty states can be too high.", "The remaining notes are on the crystal's structure and ground state.", "The gap in r²SCAN is typically 20 to 30% too narrow, by our tests."], "caution": "The crystal's structure or ground state is in some doubt; see the notes after the results.", "structure": {"cell": {"a": 7.075, "c": 12.956}, "sites": [["Na", "3a", 0.4759, 0, "1/3"], ["La", "3b", 0.435, 0, "5/6"], ["H", "6c", 0.06, 0.9534, 0.5311], ["S", "6c", 0.0119, 0.4551, 0.413], ["O", "3b", 0.0762, 0, "5/6"], ["O", "6c", 0.1171, 0.6191, 0.8459], ["O", "6c", 0.1322, 0.3953, 0.9854], ["O", "6c", 0.1345, 0.64, 0.3412], ["O", "6c", 0.1607, 0.4068, 0.473]], "relaxed_in": "r²SCAN", "starting_structure": "a measured one from the Crystallography Open Database"}, "values": {"filled_shells": {"La 5d": {"electrons_per_atom": 1.1, "centre_eV": -3.64, "lower_mark_eV": -7.1, "upper_mark_eV": -0.6}, "La 4f": {"electrons_per_atom": 0.2, "centre_eV": -2.22, "lower_mark_eV": -6.1, "upper_mark_eV": -0.2}, "H 1s": {"electrons_per_atom": 0.3, "centre_eV": -6.41, "lower_mark_eV": -6.9, "upper_mark_eV": -3.8}, "S 3p": {"electrons_per_atom": 1.2, "centre_eV": -5.83, "lower_mark_eV": -6.2, "upper_mark_eV": -4.4}, "O 2p": {"electrons_per_atom": 4.9, "centre_eV": -2.6, "lower_mark_eV": -6.4, "upper_mark_eV": -0.2}}, "shares_within_0.3_eV_of_the_valence_band_top_percent": {"O 2p": 98, "La 5d": 1, "the rest": 1}, "shares_within_0.3_eV_of_the_conduction_band_bottom_percent": {"La 4f": 97, "La 5d": 2, "O 2p": 1, "the rest": 1}, "shares_of_the_highest_filled_state_percent": {"O 2p": 99, "the rest": 1}, "shares_of_the_lowest_empty_state_percent": {"La 4f": 96, "La 5d": 2, "O 2p": 1, "the rest": 1}}, "ground_state": {"method": "r²SCAN", "program": "our DFT code", "energy_above_hull_meV_per_atom": 0, "magnetic_order": "none"}, "notes_on_the_results": {"notes": ["The remaining notes are on the crystal's structure and ground state.", "Learned potentials relaxed some other structures of this formula and put them higher, and DFT didn't calculate them, so one may still be lower."]}, "run_times": {"this_property": ["Our DFT code, r²SCAN single point with density of states (45 atoms, 48 k-points, 405-point k-mesh for the density of states): 78 s on 16 vCPUs (AMD EPYC)."]}}